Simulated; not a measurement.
{"formula": "Pd3S", "space_group": "Cmcm", "property": "surface energy and work function", "of": {"face": "(0 0 1)", "terminations": ["Pd, with Pd2S at 1.60 Å beneath it as cut", "Pd2S, with Pd at 1.60 Å beneath it as cut"]}, "method": {"name": "r²SCAN on a slab", "program": "dft", "known_error": "In our r²SCAN tests, work functions were 0.2 eV too low on average and up to 0.7 (37 faces of 16 crystals), and five elements' mean surface energies within 21% of measurement; compounds' are untested."}, "notes": ["The surface stress is rough: in our test on one face of a metal, it went from 0.8 to 1.9 N/m with the mesh and the thickness.", "The cut breaks 20.3 Pd–Pd (2.83 to 2.88 Å) and 5.1 Pd–S (2.30 Å) bonds per nm², for the two new faces together.", "The slab's two sides differ, so its energy and stress are their means, and any pair of numbers is in the order of the terminations.", "The slab is bare and stoichiometric. A learned potential (PET-OMat) chose its cut and starting positions, from which r²SCAN relaxed it, with its middle held. A reconstruction may have been missed, and no other thickness was tried."], "values": {"mean_surface_energy_J_per_m2": 1.06, "work_function_eV": [4.24, 5.4], "mean_tensile_surface_stress_averaged_over_directions_N_per_m": 0.8, "outer_atoms_move_out_from_slab_middle_A": [{"Pd": -0.16}, {"Pd": -0.2, "S": 0.13}]}, "structure": {"cell": {"a": 7.357, "b": 5.352, "c": 6.411}, "sites": [["Pd", "4a", 0, 0, 0], ["Pd", "8g", 0.1942, 0.3452, 0.25], ["S", "4c", 0, 0.6919, 0.25]], "relaxed_in": "r²SCAN", "starting_structure": "a calculated one from the Materials Project", "slab": {"atoms": 16, "thickness_A": 12.8, "surface_cell": {"a": 4.55, "b": 4.55, "gamma": 107.9}}}, "ground_state": {"method": "r²SCAN", "program": "dft", "energy_above_hull_meV_per_atom": 0, "magnetic_order": "none"}, "notes_on_the_results": {"notes": ["Another cut of this face gives 1.04 J/m²."]}, "run_times": {"this_property": ["The learned potential PET-OMat, first guess at the structure, which DFT may not use (8 atoms): 11 s on 4 vCPUs (AMD EPYC).", "The learned potential PET-OMat, screening and relaxations of candidate slabs, 3 runs (at most 112 atoms): from 49 s (1 face) to 4.5 min (14 faces) on 16 vCPUs (Intel Xeon), summing to 6.1 min.", "r²SCAN relaxation in a fixed cell, 4 runs (cell with vacuum): from 42 s (16 atoms, 64 k-points, 5 steps) to 5.8 min (32 atoms, 32 k-points, 4 steps) on 16 vCPUs, summing to 12 min.", "r²SCAN single point, 8 runs: from 16 s (8 atoms, 1,584 k-points) to 2.3 min (32 atoms, 84 k-points, cell with vacuum) on 16 vCPUs, summing to 6.8 min.", "Together these used 6.7 vCPU-hours.", "These runs were for 4 cuts of its faces together."]}}